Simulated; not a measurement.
{"formula": "KEuZnS3", "space_group": "Cmcm", "property": "band gap", "method": {"name": "HSE06, without phonons or spin–orbit coupling", "program": "dft", "known_error": "We have no test on trivalent europium, whose empty 4f level may set the gap, and in our tests on three chalcogenides of divalent europium, whose gaps start from 4f levels, HSE06 was 1 to 1.5 eV narrower than the measured gap."}, "notes": ["The least direct gap is taken within one spin.", "HSE06's band edges were sought on its k-mesh, at points where the ground state's bands lie at or near their edges, and where its own levels pointed to a narrower gap. So a place that symmetry doesn't fix is usually taken from those bands, and is only rough.", "HSE06 with spin–orbit coupling isn't set up here for magnets.", "Spin–orbit coupling, which is left out, splits a partly filled f shell, and may change this gap markedly.", "Coordinates of k are in the reciprocal axes of the conventional cell.", "The remaining notes are on the crystal's structure and ground state.", "r²SCAN can make the volume of a compound of divalent Eu 5% too small. It also binds trivalent Eu too weakly, by about 0.6 eV for each Eu atom beyond its usual error, in our test against measurement."], "caution": "The crystal's structure or ground state is in some doubt; see the notes after the results.", "structure": {"cell": {"a": 4.033, "b": 13.679, "c": 10.833}, "sites": [["K", "4c", 0, 0.257, 0.25], ["Eu", "4a", 0, 0, 0], ["Zn", "4c", 0, 0.5374, 0.25], ["S", "4c", 0, 0.9384, 0.25], ["S", "8f", 0, 0.372, 0.5711]], "relaxed_in": "r²SCAN+rVV10", "starting_structure": "a guess, made by putting other elements into a structure that a learned potential had relaxed, and scaling its cell"}, "values": {"band_gap_eV": 1.02, "gap_type": "indirect", "valence_top_at": "Γ", "conduction_bottom_at": "near k = (0.44, 0, 0)", "least_direct_gap_eV": 1.31, "least_direct_gap_at": "Γ", "band_gap_with_spin_orbit_eV": null}, "ground_state": {"method": "r²SCAN+rVV10", "program": "dft", "energy_above_hull_meV_per_atom": 49, "band_gap_eV": 0.0, "magnetic_order": "ferromagnetic", "kind_of_order_is_decided_in_this_method": false}, "notes_on_the_results": {"notes": ["Both edges belong to the majority spin.", "The structure was relaxed as a metal's, since r²SCAN+rVV10 leaves it no gap.", "The remaining notes are on the crystal's structure and ground state.", "Its Eu has a moment of about 6 μB, which marks it as trivalent, or nearly so. The real trivalent ion has no moment in its ground state, since its orbital moment, which is left out here, cancels its spin. r²SCAN+rVV10 also puts its one empty majority-spin 4f level at or just above the Fermi level, which closes any real gap or makes it far too narrow.", "The magnetic order is undecided, since the lowest states are too close to rank with confidence.", "r²SCAN puts europium's filled 4f states too high, which often closes a gap, and then makes its magnetic order unreliable. In that functional the crystal's electrons nearly fill whole bands, so the real one may well be a semiconductor.", "r²SCAN+rVV10 can choose the wrong magnetic order in a metal."]}, "run_times": {"this_property": ["HSE06 single point with band energies (12 atoms, 81 k-points, bands at 7 k-points, spin-polarised): 2.0 min on 16 vCPUs (Intel Xeon)."]}}